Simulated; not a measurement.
{"formula": "Sr3Bi2F", "space_group": "Pnma", "property": "Bader charges", "method": {"name": "r²SCAN+rVV10, with Bader's analysis of the density", "program": "our DFT code", "known_error": "In our tests on over 100 crystals, our DFT code's and VASP's mean charges of an element differed by 0.01 e in the median, and by about 0.3 e at most, in perchlorates, where our DFT code's match a calculation with all the electrons."}, "notes": ["Sites are numbered by element in the order of the structure's list, and are given only where an element's atoms differ by 0.05 e or more.", "A Bader charge is not an oxidation state: in a salt it's usually smaller, and in an alloy it also counts how the atoms share the space.", "Our own script averages the atoms' charges, and gives any maximum of the density on a bond between two like atoms of a non-metal or metalloid to those atoms.", "Electrons between the atoms, as in an electride, count as an atom's unless the density has a maximum there.", "The values leave out spin–orbit coupling."], "structure": {"cell": {"a": 9.782, "b": 4.237, "c": 18.837}, "sites": [["Sr", "4c", 0.0228, 0.25, 0.1049], ["Sr", "4c", 0.1225, 0.25, 0.5802], ["Sr", "4c", 0.3127, 0.25, 0.7726], ["Bi", "4c", 0.2473, 0.25, 0.9546], ["Bi", "4c", 0.4259, 0.25, 0.219], ["F", "4c", 0.3589, 0.25, 0.6356]], "relaxed_in": "r²SCAN+rVV10", "starting_structure": "a calculated one from the Alexandria database"}, "values": {"mean_charges_e": {"Sr": 1.44, "Bi": -1.7, "F": -0.91}, "charges_of_unlike_sites_e": {"Sr1": 1.5, "Sr2": 1.41, "Sr3": 1.4, "Bi1": -1.66, "Bi2": -1.75}, "mean_basin_volumes_Å3": {"Sr": 21.1, "Bi": 57.9, "F": 16.0}}, "ground_state": {"method": "r²SCAN+rVV10", "program": "our DFT code", "energy_above_hull_meV_per_atom": 47, "magnetic_order": "none"}, "notes_on_the_results": {"notes": ["The remaining notes are on the crystal's structure and ground state.", "Spin–orbit coupling takes the ground state's density of states at the Fermi level from 0.21 to 0.25 per eV per atom."]}, "run_times": {"this_property": ["Our DFT code, r²SCAN+rVV10 single point with Bader charges (24 atoms, 128 k-points): 45 s on 16 vCPUs (Intel Xeon)."]}}